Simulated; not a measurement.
{"material": "amorphous SiO₂/largely crystalline HfO₂ with an oxide layer of 75% Sn and 25% Y", "family": "dipole layers between amorphous silica and largely crystalline hafnia", "design": {"dopant": "Sn", "codopant": "Y", "share": 25}, "added_cations_1e14_per_cm2": {"Sn": 5.44, "Y": 1.81}, "method": "Learned potentials made this structure. NEP89 quenched the two films, and PET-MAD relaxed them, and then, with every mass set to 25 u, melted the middle of the stack at 5000 K, held it at 3200 K for 4.5 ps, cooled it to 1400 K in 9 ps and then to 100 K, and relaxed it. r²SCAN at 500 eV (PAW, Γ point, dipole correction) then relaxed it for up to 12 steps, towards 0.12 eV/Å. Atoms tagged 0 stayed where the potentials put them, and those tagged 2 moved as one body. The undoped stacks' and crystalline oxides' values were calculated beforehand in the DFT code, with the same PAW files. A threshold shift is the vacuum step of a blank, which is the same stack with a layer of HfO₂, less this stack's.", "check_against_measurements": "This method missed its check: for six elements, differences between mean shifts were 0.32 V off, where 0.25 was allowed and predicting no change gives 0.44. That supports a large change's direction, and not its size. The other quantities are unchecked. No measured shift was compared for Sn. Measured with Y alone, in other stacks: −0.14 V for 0.1 nm of its oxide, and −0.22 V for 0.7 nm (Zheng et al., IEEE Transactions on Electron Devices, 2022).", "limits": "There is no silicon channel, gate metal or fixed charge, and the layer was put at the interface by hand. The potentials have no explicit long-range electrostatics. PET-MAD's energies favour large dipoles more than r²SCAN's do, so it probably exaggerates differences between layers. The slab's free faces can set its gap. The melt's height is fixed by an assumed volume for each oxide, which the added thickness mostly repeats.", "note": "This is one small glass. Its step scatters from glass to glass by 0.6 to 1.2 V, depending on the layer, so only the mean of many is a prediction. A state's shares are as the DFT code divides it among the atoms, and another division would give other shares.", "zero_of_the_shifts": "The blank only adds HfO₂ to HfO₂, which should shift nothing, yet its vacuum step lies 0.26 ± 0.05 V from that of the stack with no layer, for an unknown cause. So the zero of these shifts is unsure by about that much, and those from the blank were mostly more negative than the measured ones. This layer's mean shift is negative from the blank and positive from the stack with no layer, so the calculation doesn't show which way it moves a threshold.", "threshold_shift_of_all_cells_V": {"mean": -0.056, "standard_error": 0.067, "cells": 123, "mean_from_the_stack_with_no_layer": 0.187}, "r2SCAN": {"vacuum_step_hafnia_less_silica_eV": -1.939, "slab_gap_eV": 3.65, "highest_filled_state_shares": {"O": 0.95, "Si": 0.0, "Hf": 0.03, "Sn": 0.02, "Y": 0.0}, "lowest_empty_state_shares": {"O": 0.59, "Si": 0.02, "Hf": 0.08, "Sn": 0.29, "Y": 0.02}, "threshold_shift_V": 0.043, "largest_force_left_eV_per_angstrom": 0.071, "dopants": {"Sn": {"effective_coordination_number": 4.9, "oxygen_bond_angstrom": 2.012, "share_of_its_oxygens_on_Si": 0.31, "share_of_its_oxygens_on_Hf": 0.66}, "Y": {"effective_coordination_number": 5.95, "oxygen_bond_angstrom": 2.276, "share_of_its_oxygens_on_Si": 0.54, "share_of_its_oxygens_on_Hf": 0.54}}, "Si_O_Si_bridges": 40, "oxygens_on_one_Si": 16, "O_O_bonds": 0}, "structure_from_the_learned_potentials": {"cell_angstrom": [10.5, 10.5, 29.0], "elements": "O O O O Si Si O Si Si Si Si O O Si O O O O Si O O O Si O O O Si Si O Si Si Si Si O O O O Si O O O Si O Si O O O O Si O O O O O O Si Si O Si O O O O O Si O O O O Si O O Hf O O O O O O O O O O O O O O Hf O Hf O Hf O O Hf O O O O O Hf Hf O Hf O O O O O Hf O Hf Hf Hf O Hf O Hf O Hf O O O O O O Hf Hf Hf O Hf O O O Hf Hf Hf O O O O Hf Hf O O O Sn O O O O Sn O O O O O O O Sn O Y Sn O Y Sn Sn", "tags": "11100110101111110100100100100100010101110111101110000011010011101010010111211112112221122211221212112121222222211222121212121112221211212112111211111111111111111111111", "positions_angstrom": [[1.467, 4.027, 10.775], [9.884, 8.125, 12.413], [9.927, 3.003, 12.518], [1.158, 9.436, 7.127], [10.282, 9.322, 7.934], [7.466, 6.147, 11.87], [1.891, 2.388, 12.874], [3.871, 9.848, 6.442], [8.366, 3.258, 11.901], [7.702, 5.45, 6.393], [3.755, 0.244, 9.319], [1.515, 4.773, 14.706], [0.836, 6.61, 10.364], [8.82, 8.124, 13.681], [3.943, 9.031, 12.836], [7.57, 2.017, 12.499], [6.388, 6.367, 6.194], [0.187, 0.812, 11.319], [8.786, 3.986, 8.786], [4.925, 8.612, 6.272], [10.227, 4.679, 8.909], [4.45, 1.598, 8.763], [5.206, 7.167, 6.954], [0.315, 0.672, 13.887], [5.641, 7.363, 8.52], [8.546, 9.056, 5.354], [1.882, 6.248, 15.111], [4.771, 2.083, 7.25], [7.656, 3.997, 5.658], [1.094, 5.064, 9.641], [1.164, 9.407, 5.516], [3.706, 4.853, 7.85], [9.131, 0.048, 5.756], [4.779, 4.996, 9.092], [3.899, 6.18, 6.914], [8.356, 3.404, 10.253], [9.299, 10.493, 7.386], [3.409, 2.046, 13.587], [7.598, 7.157, 13.154], [3.416, 6.179, 15.686], [9.624, 7.906, 7.473], [0.382, 1.692, 12.64], [3.759, 7.262, 10.182], [9.914, 7.129, 16.544], [4.675, 10.084, 10.482], [0.422, 7.996, 5.107], [2.27, 0.508, 9.904], [6.097, 6.331, 11.034], [5.097, 6.466, 9.76], [3.931, 3.467, 7.018], [6.352, 2.299, 7.118], [4.395, 0.877, 6.206], [0.125, 0.099, 5.05], [2.744, 9.601, 5.257], [8.446, 9.594, 14.155], [1.063, 10.176, 10.571], [9.46, 7.758, 5.837], [10.208, 8.194, 17.779], [7.792, 2.586, 6.464], [8.871, 6.288, 5.617], [8.692, 6.465, 10.828], [6.279, 10.154, 12.696], [3.121, 5.738, 12.469], [8.246, 1.367, 5.474], [4.822, 10.245, 12.104], [8.867, 2.793, 7.675], [1.657, 9.154, 11.695], [2.251, 5.004, 8.548], [7.91, 5.144, 7.998], [10.135, 6.767, 11.512], [3.472, 9.816, 8.029], [0.09, 9.437, 9.51], [1.752, 2.462, 18.103], [4.01, 3.415, 14.09], [1.405, 9.525, 23.947], [2.934, 0.424, 18.185], [8.511, 1.501, 15.5], [1.002, 9.809, 16.151], [8.368, 3.984, 18.386], [6.648, 6.027, 23.95], [3.619, 2.471, 17.002], [3.811, 9.245, 15.787], [1.72, 7.775, 22.13], [9.463, 9.53, 23.898], [9.459, 6.034, 23.905], [3.072, 0.984, 14.76], [8.388, 2.475, 20.36], [5.5, 0.778, 23.519], [4.25, 4.285, 21.937], [8.092, 6.031, 22.428], [3.106, 6.057, 20.289], [4.344, 7.876, 19.865], [4.25, 0.778, 21.932], [6.975, 4.28, 22.134], [7.218, 5.782, 18.217], [6.974, 0.779, 22.134], [8.355, 5.941, 20.2], [4.206, 6.037, 23.895], [5.249, 8.594, 18.1], [8.171, 0.777, 18.422], [5.504, 4.279, 23.522], [4.256, 0.799, 19.825], [6.974, 7.779, 22.137], [4.525, 4.311, 19.739], [1.723, 0.778, 22.13], [9.502, 0.779, 21.944], [9.462, 2.529, 23.899], [6.648, 9.529, 23.95], [1.72, 4.281, 22.125], [2.838, 9.527, 22.414], [4.207, 9.53, 23.887], [9.722, 0.798, 19.847], [1.44, 9.5, 18.203], [0.257, 0.777, 23.525], [9.501, 4.281, 21.945], [5.499, 7.778, 23.523], [0.332, 0.773, 18.075], [0.258, 4.278, 23.526], [5.569, 6.118, 19.579], [0.255, 7.776, 23.528], [0.318, 9.448, 19.871], [1.404, 6.024, 23.948], [7.708, 7.838, 18.566], [1.404, 2.531, 23.941], [3.384, 4.737, 18.08], [5.59, 2.508, 20.113], [4.33, 0.696, 16.412], [2.84, 6.029, 22.417], [8.09, 9.529, 22.426], [4.207, 2.53, 23.886], [9.794, 4.228, 19.803], [6.648, 2.529, 23.946], [3.056, 9.489, 20.264], [0.81, 4.273, 18.362], [8.092, 2.529, 22.425], [9.419, 7.779, 19.766], [2.839, 2.53, 22.412], [8.337, 9.568, 20.331], [8.874, 6.067, 17.076], [9.502, 7.776, 21.944], [3.097, 2.55, 20.063], [1.625, 4.51, 12.704], [6.901, 9.649, 18.834], [4.249, 7.777, 21.934], [0.034, 5.664, 12.597], [0.996, 6.558, 16.494], [2.912, 7.567, 11.896], [4.133, 1.198, 12.42], [5.898, 3.974, 18.005], [5.831, 1.132, 15.278], [0.312, 6.268, 19.786], [7.336, 0.738, 14.011], [5.624, 0.79, 18.165], [2.832, 7.726, 18.182], [7.688, 4.638, 12.428], [5.885, 6.197, 16.622], [5.6, 9.61, 20.302], [1.845, 7.476, 14.065], [9.57, 7.546, 15.032], [4.476, 7.596, 16.59], [0.382, 2.45, 19.913], [4.494, 4.234, 16.122], [7.06, 2.448, 18.739], [0.982, 2.467, 16.306], [2.041, 9.61, 14.206], [1.864, 5.949, 18.577], [10.324, 0.967, 15.897]]}, "structure_after_r2SCAN": {"cell_angstrom": [10.5, 10.5, 29.0], "elements": "O O O O Si Si O Si Si Si Si O O Si O O O O Si O O O Si O O O Si Si O Si Si Si Si O O O O Si O O O Si O Si O O O O Si O O O O O O Si Si O Si O O O O O Si O O O O Si O O Hf O O O O O O O O O O O O O O Hf O Hf O Hf O O Hf O O O O O Hf Hf O Hf O O O O O Hf O Hf Hf Hf O Hf O Hf O Hf O O O O O O Hf Hf Hf O Hf O O O Hf Hf Hf O O O O Hf Hf O O O Sn O O O O Sn O O O O O O O Sn O Y Sn O Y Sn Sn", "tags": "11100110101111110100100100100100010101110111101110000011010011101010010111211112112221122211221212112121222222211222121212121112221211212112111211111111111111111111111", "positions_angstrom": [[1.393, 3.98, 10.732], [9.76, 8.095, 12.391], [9.796, 2.973, 12.508], [1.158, 9.436, 7.127], [10.282, 9.322, 7.934], [7.36, 6.114, 11.836], [1.741, 2.328, 12.806], [3.871, 9.848, 6.442], [8.248, 3.229, 11.877], [7.702, 5.45, 6.393], [3.723, 0.253, 9.307], [1.355, 4.673, 14.666], [0.798, 6.598, 10.404], [8.668, 8.103, 13.635], [3.825, 8.908, 12.777], [7.441, 1.978, 12.451], [6.388, 6.367, 6.194], [0.087, 0.818, 11.245], [8.786, 3.986, 8.786], [4.925, 8.612, 6.272], [10.211, 4.709, 8.884], [4.45, 1.598, 8.763], [5.206, 7.167, 6.954], [0.133, 0.607, 13.816], [5.641, 7.363, 8.52], [8.546, 9.056, 5.354], [1.632, 6.174, 15.061], [4.771, 2.083, 7.25], [7.656, 3.997, 5.658], [1.076, 5.057, 9.619], [1.164, 9.407, 5.516], [3.706, 4.853, 7.85], [9.131, 0.048, 5.756], [4.774, 4.986, 9.085], [3.899, 6.18, 6.914], [8.331, 3.402, 10.24], [9.299, 10.493, 7.386], [3.237, 1.963, 13.514], [7.46, 7.13, 13.112], [3.162, 6.134, 15.645], [9.624, 7.906, 7.473], [0.229, 1.651, 12.598], [3.669, 7.232, 10.1], [9.661, 7.063, 16.49], [4.606, 10.028, 10.455], [0.422, 7.996, 5.107], [2.231, 0.515, 9.888], [5.984, 6.329, 11.037], [5.042, 6.471, 9.731], [3.931, 3.467, 7.018], [6.352, 2.299, 7.118], [4.395, 0.877, 6.206], [0.125, 0.099, 5.05], [2.744, 9.601, 5.257], [8.28, 9.558, 14.15], [1.008, 10.195, 10.54], [9.46, 7.758, 5.837], [9.958, 8.134, 17.713], [7.792, 2.586, 6.464], [8.871, 6.288, 5.617], [8.594, 6.426, 10.801], [6.148, 10.079, 12.677], [2.951, 5.724, 12.437], [8.246, 1.367, 5.474], [4.69, 10.141, 12.078], [8.867, 2.793, 7.675], [1.553, 9.158, 11.675], [2.251, 5.004, 8.548], [7.91, 5.144, 7.998], [10.025, 6.731, 11.5], [3.472, 9.816, 8.029], [0.065, 9.402, 9.507], [1.476, 2.443, 17.994], [3.843, 3.339, 13.994], [1.02, 9.475, 23.834], [2.661, 0.382, 18.077], [8.327, 1.49, 15.414], [0.8, 9.734, 16.092], [8.037, 3.926, 18.269], [6.262, 5.977, 23.837], [3.376, 2.423, 16.904], [3.589, 9.195, 15.67], [1.334, 7.725, 22.017], [9.078, 9.48, 23.784], [9.074, 5.984, 23.792], [2.847, 0.93, 14.689], [8.017, 2.426, 20.25], [5.115, 0.727, 23.406], [3.865, 4.234, 21.824], [7.707, 5.981, 22.315], [2.743, 6.002, 20.181], [3.998, 7.816, 19.753], [3.864, 0.728, 21.819], [6.59, 4.229, 22.021], [6.907, 5.74, 18.118], [6.589, 0.729, 22.021], [7.992, 5.895, 20.086], [3.82, 5.987, 23.782], [4.919, 8.561, 18.008], [7.853, 0.722, 18.312], [5.119, 4.229, 23.409], [3.927, 0.757, 19.724], [6.589, 7.729, 22.024], [4.178, 4.258, 19.64], [1.338, 0.727, 22.017], [9.117, 0.729, 21.831], [9.076, 2.479, 23.786], [6.263, 9.479, 23.837], [1.335, 4.231, 22.011], [2.452, 9.477, 22.301], [3.822, 9.48, 23.774], [9.386, 0.749, 19.74], [1.173, 9.447, 18.195], [-0.128, 0.727, 23.412], [9.116, 4.231, 21.832], [5.114, 7.728, 23.41], [0.058, 0.712, 18.005], [-0.127, 4.228, 23.413], [5.21, 6.082, 19.471], [-0.13, 7.726, 23.415], [-0.041, 9.406, 19.808], [1.019, 5.974, 23.835], [7.392, 7.804, 18.449], [1.019, 2.481, 23.828], [3.015, 4.634, 17.989], [5.242, 2.466, 20.006], [4.075, 0.64, 16.326], [2.455, 5.979, 22.304], [7.705, 9.479, 22.313], [3.822, 2.48, 23.773], [9.452, 4.18, 19.696], [6.263, 2.478, 23.833], [2.662, 9.431, 20.12], [0.469, 4.213, 18.272], [7.707, 2.478, 22.312], [9.087, 7.733, 19.663], [2.454, 2.48, 22.299], [7.976, 9.518, 20.231], [8.594, 6.03, 17.025], [9.117, 7.726, 21.831], [2.746, 2.498, 19.962], [1.49, 4.454, 12.659], [6.574, 9.6, 18.748], [3.864, 7.727, 21.821], [-0.114, 5.596, 12.56], [0.719, 6.436, 16.44], [2.755, 7.52, 11.771], [3.978, 1.085, 12.39], [5.574, 3.95, 17.931], [5.624, 1.054, 15.232], [-0.036, 6.204, 19.682], [7.152, 0.708, 13.968], [5.328, 0.751, 18.09], [2.527, 7.653, 18.081], [7.553, 4.603, 12.398], [5.619, 6.169, 16.526], [5.236, 9.56, 20.203], [1.592, 7.399, 14.029], [9.372, 7.479, 14.978], [4.22, 7.559, 16.482], [0.017, 2.406, 19.828], [4.223, 4.187, 16.022], [6.726, 2.397, 18.626], [0.742, 2.384, 16.203], [1.846, 9.52, 14.136], [1.525, 5.889, 18.472], [10.106, 0.858, 15.822]]}, "run_times": ["melt and quench of 2 cells with the learned potential PET-MAD, 64 runs (167 atoms): 2,192 to 5,399 s each on 4 vCPUs (AMD EPYC, Intel Xeon).", "r²SCAN relaxation, 127 runs (167 atoms): 117 to 1,279 s each on 16 vCPUs (AMD EPYC, Intel Xeon).", "HSE06 single point, 4 runs (167 atoms): 496 to 995 s each on 16 vCPUs (AMD EPYC, Intel Xeon)."]}